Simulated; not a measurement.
{"formula": "CaMn2O6", "space_group": "C2/m", "property": "electric field gradients and quadrupole couplings", "method": {"name": "r²SCAN+U (U = 1.7 eV on Mn)", "program": "dft", "known_error": "In our tests on 74 crystals, none a known magnet or with a U, 83 quadrupole couplings lay typically 10% from the measured ones, but small ones can be far off, and in four salts with nearly degenerate d orbitals Fe's Mössbauer splittings were mostly 1.6 to 3 times too large."}, "notes": ["The gradients are for atoms at rest. Vzz is the tensor's principal value of largest size. A coupling is the size of eQVzz/h, for the isotope's tabulated quadrupole moment Q (Stone, IAEA, INDC(NDS)-0833, 2021). A site's number counts its element's sites in the structure's order.", "The gradients are those of the magnetic state, whose order, uneven filling of the orbitals or slight distortion can give a site a gradient or an asymmetry that the structure's symmetry forbids. Where it makes a site's atoms differ, the largest is given. An NQR line leaves out the hyperfine field of that order, which would split it.", "The remaining notes are on the crystal's structure and ground state.", "In our tests on oxides, the gap in r²SCAN with a U missed measured ones by 0.5 eV on average, and was about as often too wide as too narrow.", "r²SCAN+U can choose the wrong magnetic order, or give one to a crystal that really has none."], "caution": "The crystal's structure or ground state is in some doubt; see the notes after the results.", "values": {"sites": {"Ca": {"Vzz_1e21_V_per_m2": -3.34, "asymmetry": 0.05, "isotope": "43Ca", "quadrupole_coupling_size_MHz": 3.29, "highest_NQR_line_MHz": 0.705}, "Mn": {"Vzz_1e21_V_per_m2": -2.59, "asymmetry": 0.26, "Vzz_axis": "along b", "isotope": "55Mn", "quadrupole_coupling_size_MHz": 20.7, "highest_NQR_line_MHz": 6.12}, "O1": {"Vzz_1e21_V_per_m2": -6.9, "asymmetry": 0.51, "isotope": "17O", "quadrupole_coupling_size_MHz": 4.27, "highest_NQR_line_MHz": 1.23}, "O2": {"Vzz_1e21_V_per_m2": 7.02, "asymmetry": 0.58, "isotope": "17O", "quadrupole_coupling_size_MHz": 4.34, "highest_NQR_line_MHz": 1.23}}}, "structure": {"cell": {"a": 4.717, "b": 8.885, "c": 5.057, "beta": 90.49}, "sites": [["Ca", "2a", 0, 0, 0], ["Mn", "4h", 0, 0.3445, 0.5], ["O", "4i", 0.387, 0, 0.7169], ["O", "8j", 0.1573, 0.1782, 0.315]], "relaxed_in": "r²SCAN+U (U = 1.7 eV on Mn)", "starting_structure": "a calculated one from the Open Quantum Materials Database"}, "ground_state": {"method": "r²SCAN+U", "program": "dft", "energy_above_hull_meV_per_atom": 176, "magnetic_order": "antiferromagnetic", "kind_of_order_is_decided_in_this_method": false}, "notes_on_the_results": {"notes": ["By Löwdin's projections, Mn's d orbitals hold 4.98 electrons, and dxy + dx²−y² − (dxz + dyz)/2 − dz² is −0.02, with z along the axis of Vzz. These counts move charge from anions to cations, so they compare only between sites with like neighbours, and to about 0.03 electron. A positive imbalance makes Vzz more positive, but uneven p orbitals, which aren't counted, often outweigh it.", "The remaining notes are on the crystal's structure and ground state.", "The crystal's relaxation began in space group P-31m with 9 atoms in the primitive cell, and didn't keep that symmetry.", "The magnetic order is undecided, since the states that were compared may fill their orbitals differently.", "Against the structure on which the magnetic orders were first compared, the lowest one's relaxation strains the crystal by up to 4.7% and shifts atoms by up to 0.19 Å."]}, "run_times": {"this_property": ["r²SCAN+U single point with electric field gradients (18 atoms, 180 k-points, spin-polarised): 18 s on 16 vCPUs (AMD EPYC).", "r²SCAN+U single point (18 atoms, 180 k-points, spin-polarised): 22 s on 16 vCPUs (AMD EPYC).", "Together these used 11 vCPU-minutes."]}}